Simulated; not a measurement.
{"title": "H₂O breaking the Ge–Ge back bond of (*Ge)₂Ge(OH)₂, on Si₀.₅Ge₀.₅(100)-(2×1), with one H on each dimer atom (after 1 H₂O)", "sort": "cleavage of a back bond", "process": "chemical etching, by neutral molecules or atoms in a vacuum, with no ions, light or solvent", "equation": "(*Ge)₂Ge(OH)₂ + H₂O(g) → (*Ge)Ge(OH)₃ + *GeH", "notation": "A star marks an atom that is bound to the rest of the solid, a dot a dangling bond, and (g) one molecule or atom in the gas.", "surface": "Si₀.₅Ge₀.₅(100)-(2×1), with one H on each dimer atom. On the reacting Ge atom, OH took the place of H. The surface had already been through (*Ge)₂(*SiH)Ge(OH) + H₂O(g) → (*Ge)₂Ge(OH)₂ + *SiH₂. Each earlier step gave the lowest such product that a search found, whatever its barrier.", "molecules": ["H₂O, water"], "series": [{"series": "A molecule breaks one of a surface atom's bonds (the etchant: H₂O; the surface: Si₀.₅Ge₀.₅(100)-(2×1), with one H on each dimer atom; the site: 1; the bond: to *Ge (a back bond); the atom's end groups: (OH)₂; the atom's bonds to the solid: 2; the earlier steps: 1 × H₂O)", "what_changes": "the proton's relay", "here": "none"}, {"series": "A molecule breaks one of a surface atom's bonds (the etchant: H₂O; the proton's relay: none; the atom's end groups: (OH)₂; the atom's bonds to the solid: 2; the earlier steps: 1 × H₂O; the kind of bond: one to the solid)", "what_changes": "the surface and its site, and where an atom has unlike bonds the one that breaks", "here": "Si₀.₅Ge₀.₅(100)-(2×1), with one H on each dimer atom; site 1; (*Ge)₂Ge(OH)₂; bond to *Ge (a back bond)"}, {"series": "A molecule breaks one of a surface atom's bonds (the etchant: H₂O; the proton's relay: none; the surface: Si₀.₅Ge₀.₅(100)-(2×1), with one H on each dimer atom; the site: 1; the atom's end groups at first: (OH); the kind of bond: one to the solid; the earlier steps' gas: H₂O)", "what_changes": "the number of earlier steps on that atom, and where an atom has unlike bonds the one that breaks", "here": "1, (*Ge)₂Ge(OH)₂, bond to *Ge (a back bond)"}], "method": {"slab": "The slab was cut from the bulk crystal, with 7 atomic layers and an H-capped back. The lowest 2 layers and their H are held. For this record DFT relaxed all but the 32 held atoms of the slab's 84 (Ge₂₈Si₂₈H₂₆O₂), in a periodic cell of 11.07 by 11.07 Å at 90° (1.22 nm²) that is 25 Å high.", "dft": "Plane-wave PAW DFT, with a cutoff of 540 eV (around which the plane waves fade out), a 2×2 mesh of k-points shifted from Γ by 0.5 and 0.5 of a step, Gaussian smearing of 0.01 eV and a dipole correction. Each gas is one molecule in a box, at the same cutoff. Structures were converged on r²SCAN+rVV10's own forces, to 0.03 eV/Å unless a doubt says otherwise, by our optimiser, in which a learned potential only chooses the next point. Each energy is then a single point with a search for lower electronic states, magnetic ones included. The values in HSE06-D3(BJ), rev-vdW-DF2, RPBE and ωB97M-V are such single points on r²SCAN+rVV10's structures, and not those methods' own minima or saddles. RPBE has no dispersion term, so can put a state that dispersion binds, as it does a large adsorbed molecule, far too high.", "search": "Paths were searched with the potential PET-MAD (PET-MAD-S 1.6, learned from r²SCAN without spin), with D3(BJ) added. From 2 choices of reacting atoms it relaxed 106 poses with the bonds half made, tried to climb from 12 of them to saddles, and drove the bonds from 10 other starts, and found 20 paths, repeats included. 8 of the lowest paths were then tried in DFT. The record gives one that runs downhill from the gas if there is one, and otherwise the lowest, preferring those without side reactions. Each saddle has a negative curvature in DFT, and was followed down on both sides. A lower path, or another reaction altogether, may exist. Any barrier between the gas and the path's start wasn't searched for in DFT. Beside those counts, a second search from 30 new starts, with another learned potential, offered DFT two further paths. The lowest product was also sought by a second search, from new starts.", "clusters": "A value “on a cluster” is the slab's in ωB97M-V, plus the named method's less ωB97M-V's on H16Ge3O3Si3, which is cut from each structure around the reacting atoms, with H on its 11 cut bonds. A gas is its own cluster. Those runs are the DFT code's, all-electron and scalar-relativistic, with the functionals in x2c-TZVPPall with added diffuse functions, and with no counterpoise correction. CCSD(T) is on restricted Hartree–Fock orbitals, with a frozen core and frozen natural orbitals, in x2c-TZVPPall, and MP2 adds the step to x2c-QZVPPall with diffuse functions, without extrapolating. Whatever the cluster leaves out, such as most of a molecule's binding by dispersion, stays the hybrid's. As a test of the cut, the change from r²SCAN+rVV10 to ωB97M-V in the barrier differs by 0.03 eV between cluster and slab, or 2% of that value.", "zero_point_terms": "They are harmonic, from the vibrations of 14 atoms at and around the reacting bonds, with all the others held.", "warnings": "The optimiser's points go through the program's interface for dynamics, which can warn of a trajectory's energy whenever the search jumps to an unrelated structure. A real change of electronic state at a given structure shows against its single point, and is then listed as a doubt."}, "known_errors": ["Where 17 saddles from the same search were set against experiments, mostly for small molecules on silicon and metals, r²SCAN+rVV10's energy from the gas was off by 0.38 eV on average (70% of their mean size), and too low in 16. Against seven measured activation energies of eliminations from silanes, halodisilanes and germanes in the gas, r²SCAN+rVV10 with zero-point terms was off by 0.18 eV on average (8%), and missed our mark on the changes between like reactions (0.28 eV off, or about 100% of their mean size). On those molecules ωB97M-V (7%) and CCSD(T) (5%) met our marks. The highest step of one atom's removal didn't predict the measured activation energies of eight whole etches of Si and SiO₂, and missed our mark. Three of those, all by halogens or their atoms, had a stage for which no path to a stable product was found, and the other five were off by 0.8 eV on average (about 80%).", "In a random 44 steps with a whole barrier, a harder search from another seed moved that by a mean 0.04 eV (3%), and lowered no highest saddle by over 0.05 eV, but in two it found only a barrier 0.3 or 0.5 eV (5 or 48%) higher. Of eight with a partial or stray path, it lowered one by 1.05 eV (75% of those barriers' mean). Of 11 with no barrier, it gave a saddle in one. ", "Energies are electronic ones, extrapolated to no smearing, with no zero-point, thermal or entropy terms and no spin–orbit coupling. They hold for this slab and coverage, and the slab's size wasn't varied for this case.", "A surface that earlier steps prepared may not be in its lowest form. "], "doubts": ["The alloy is one random arrangement, with each layer half Ge and every dimer Si–Ge, whereas Ge gathers at a real face."], "reacting_bonds": {"mechanism_searched": "The reacting Ge atom gains OH, and the Ge atom from which it parts gains H.", "site_and_mechanism": "directly", "bonds_to_form": ["Ge52–O85", "Ge45–H86"], "bonds_to_break": ["O85–H86", "Ge52–Ge45"]}, "outcome": "Two saddles were found on the path.", "values": [{"quantity": "barrier", "definition": "The energy of saddle 2 less that of the path's start. It's the path's largest rise from a minimum to a later saddle.", "eV": {"r²SCAN+rVV10": 1.55, "CCSD(T) on a cluster": 1.79, "HSE06-D3(BJ)": 1.68, "rev-vdW-DF2": 1.53, "RPBE": 1.54, "ωB97M-V": 1.71}, "agreement": "The slab's 4 methods with dispersion span 0.18 eV, or 12% of r²SCAN+rVV10's value.", "zero_point_term_to_add_eV": {"r²SCAN+rVV10": -0.18}}, {"quantity": "saddle's energy from the gas", "definition": "The energy of saddle 2 less that of the reactants apart. It's negative where the saddle lies below the gas's level.", "eV": {"r²SCAN+rVV10": 1.05, "CCSD(T) on a cluster": 1.32, "HSE06-D3(BJ)": 1.21, "rev-vdW-DF2": 1.06, "RPBE": 1.36, "ωB97M-V": 1.24}, "agreement": "The slab's 4 methods with dispersion agree on the sign, and span 0.19 eV, or 18% of r²SCAN+rVV10's value. RPBE, without dispersion, has the same sign as r²SCAN+rVV10.", "zero_point_term_to_add_eV": {"r²SCAN+rVV10": -0.06}}, {"quantity": "reverse barrier", "definition": "The energy of saddle 2 less that of the path's end. It's the largest such rise on the way back from the path's end.", "eV": {"r²SCAN+rVV10": 0.9, "CCSD(T) on a cluster": 1.15, "HSE06-D3(BJ)": 0.91, "rev-vdW-DF2": 0.8, "RPBE": 0.75, "ωB97M-V": 1.12}, "agreement": "The slab's 4 methods with dispersion span 0.32 eV, or 36% of r²SCAN+rVV10's value.", "zero_point_term_to_add_eV": {"r²SCAN+rVV10": -0.06}}, {"quantity": "adsorption energy", "definition": "The energy of the path's start less that of the reactants apart. It's negative where the gas binds, before it reacts. Only places near the reacting sites were searched.", "eV": {"r²SCAN+rVV10": -0.5, "CCSD(T) on a cluster": -0.47, "HSE06-D3(BJ)": -0.47, "rev-vdW-DF2": -0.47, "RPBE": -0.19, "ωB97M-V": -0.47}, "agreement": "The slab's 4 methods with dispersion agree on the sign, and span 0.03 eV, or 6% of r²SCAN+rVV10's value. RPBE, without dispersion, has the same sign as r²SCAN+rVV10.", "zero_point_term_to_add_eV": {"r²SCAN+rVV10": 0.12}}, {"quantity": "reaction energy", "definition": "The energy of the path's end less that of the reactants apart. It's negative where the step releases energy. The product is the minimum in which this path ends, and may not be the lowest.", "eV": {"r²SCAN+rVV10": 0.15, "CCSD(T) on a cluster": 0.18, "HSE06-D3(BJ)": 0.3, "rev-vdW-DF2": 0.25, "RPBE": 0.61, "ωB97M-V": 0.12}, "agreement": "The slab's 4 methods with dispersion agree on the sign, and span 0.18 eV, or 120% of r²SCAN+rVV10's value. RPBE, without dispersion, has the same sign as r²SCAN+rVV10.", "zero_point_term_to_add_eV": {"r²SCAN+rVV10": 0.0}}], "rate_constants": {"about": "log₁₀ of rates in s⁻¹ over one saddle at one site, by harmonic transition-state theory. Each takes its method's energies, and r²SCAN+rVV10's quantum vibrations of the atoms that the zero-point terms cover, with those under 50 cm⁻¹ raised to that. The spread is that of the methods with dispersion. It isn't the whole error, since tunnelling, other paths, anharmonic motion and the other atoms' entropy are left out. None is given where a barrier is too low for the theory, or from a molecule that the method binds by under 3kT. They haven't been checked against measurements, and aren't rates of growth or etching.", "tables": [{"of": "From the gas over saddle 2. It's for a free site and an ideal gas at 1 Torr, and holds while adsorbed molecules mostly desorb again. None is given where they would mostly fill the site.", "rates": [{"celsius": 25, "log10_per_second": {"r²SCAN+rVV10": -13.9, "CCSD(T) on a cluster": -18.6, "HSE06-D3(BJ)": -16.7, "rev-vdW-DF2": -14.1, "RPBE": -19.2, "ωB97M-V": -17.2}, "spread_in_decades": 4.7}, {"celsius": 250, "log10_per_second": {"r²SCAN+rVV10": -6.9, "CCSD(T) on a cluster": -9.5, "HSE06-D3(BJ)": -8.4, "rev-vdW-DF2": -7.0, "RPBE": -9.9, "ωB97M-V": -8.7}, "spread_in_decades": 2.6}, {"celsius": 600, "log10_per_second": {"r²SCAN+rVV10": -3.0, "CCSD(T) on a cluster": -4.6, "HSE06-D3(BJ)": -3.9, "rev-vdW-DF2": -3.0, "RPBE": -4.8, "ωB97M-V": -4.1}, "spread_in_decades": 1.6}]}, {"of": "From the path's start over saddle 2. The molecule can desorb instead, so this doesn't rank gases by how readily they react.", "rates": [{"celsius": 25, "log10_per_second": {"r²SCAN+rVV10": -10.6, "CCSD(T) on a cluster": -14.6, "HSE06-D3(BJ)": -12.8, "rev-vdW-DF2": -10.2, "RPBE": null, "ωB97M-V": -13.3}, "spread_in_decades": 4.4}, {"celsius": 250, "log10_per_second": {"r²SCAN+rVV10": -0.5, "CCSD(T) on a cluster": -2.8, "HSE06-D3(BJ)": -1.8, "rev-vdW-DF2": -0.3, "RPBE": null, "ωB97M-V": -2.1}, "spread_in_decades": 2.5}, {"celsius": 600, "log10_per_second": {"r²SCAN+rVV10": 4.9, "CCSD(T) on a cluster": 3.5, "HSE06-D3(BJ)": 4.1, "rev-vdW-DF2": 5.0, "RPBE": null, "ωB97M-V": 4.0}, "spread_in_decades": 1.5}]}, {"of": "Backwards from the path's end over saddle 2.", "rates": [{"celsius": 25, "log10_per_second": {"r²SCAN+rVV10": -1.4, "CCSD(T) on a cluster": -5.6, "HSE06-D3(BJ)": -1.6, "rev-vdW-DF2": 0.2, "RPBE": 1.1, "ωB97M-V": -5.1}, "spread_in_decades": 5.8}, {"celsius": 250, "log10_per_second": {"r²SCAN+rVV10": 4.8, "CCSD(T) on a cluster": 2.4, "HSE06-D3(BJ)": 4.7, "rev-vdW-DF2": 5.7, "RPBE": 6.2, "ωB97M-V": 2.7}, "spread_in_decades": 3.3}, {"celsius": 600, "log10_per_second": {"r²SCAN+rVV10": 8.1, "CCSD(T) on a cluster": 6.7, "HSE06-D3(BJ)": 8.1, "rev-vdW-DF2": 8.7, "RPBE": 9.0, "ωB97M-V": 6.8}, "spread_in_decades": 2.0}]}]}, "notes": ["A separate search over sites and conformers found no product of this equation alone that lies more than 0.05 eV below this path's."], "states": {"about": "All of these are r²SCAN+rVV10's, unless a key names another method. An atom's number is its place in the cell, and a bonded neighbour is any atom within about 1.3 times the sum of the covalent radii, which at a saddle can be a mere contact. Energies count from the surface before the step, with any arriving gas far away. An imaginary wavenumber is from DFT's curvature along a direction that the optimiser's model gave, so its size is a lower limit. Stiff vibrations are the harmonic ones above 1300 cm⁻¹, of the atoms around the reacting bonds alone. Bader's charges are left out where their basins were doubtful, and on a slab with covalent bonds between like atoms, where their signs can mislead. Löwdin's are on another scale, and are too positive by the electrons that their orbitals miss, as their mean shows. A slab's gap and edges are those of the whole thin slab at its k-points, surface states and underside included, so they aren't the material's own. Those points omit Γ, so they can overstate even the slab's gap, and serve only to compare states. Where a molecule has no bound empty level, its LUMO is a state of its box. The dipole is the whole cell's, and is positive where its positive end is on top.", "in_order": [{"state": "the surface before the step", "is": "a minimum", "lengths_Å": {"Ge52–Ge45": 2.44}, "stiff_vibrations_per_cm": [2169, 3752, 3794], "bonded_neighbours_Å": {"Ge45": "Si53 2.39, Si37 2.40, Si40 2.43, Ge52 2.44", "Ge52": "O82 1.78, O80 1.80, Ge44 2.44, Ge45 2.44"}, "loewdin_charges_e": {"Ge45": -0.13, "Ge52": 0.93, "mean of all atoms": 0.03}, "gap_eV": {"r²SCAN+rVV10": 1.68, "HSE06-D3(BJ)": 2.08}, "band_edges_from_the_vacuum_eV": {"r²SCAN+rVV10": {"highest_filled": -5.05, "lowest_empty": -3.38}, "HSE06-D3(BJ)": {"highest_filled": -5.28, "lowest_empty": -3.2}}, "dipole_e_Å": -0.02}, {"state": "the arriving gas", "is": "a molecule of H₂O", "lengths_Å": {"O85–H86": 0.96}, "stiff_vibrations_per_cm": [1642, 3811, 3913], "bonded_neighbours_Å": {"O85": "H86 0.96, H87 0.96", "H86": "O85 0.96"}, "loewdin_charges_e": {"O85": -0.73, "H86": 0.43, "mean of all atoms": 0.04}, "homo_lumo_gap_eV": {"r²SCAN+rVV10": 7.22, "HSE06-D3(BJ)": 7.97}}, {"state": "the path's start", "is": "a minimum", "energy_eV": -0.5, "lengths_Å": {"Ge52–O85": 3.36, "Ge45–H86": 4.06, "O85–H86": 0.98, "Ge52–Ge45": 2.44}, "stiff_vibrations_per_cm": [1637, 2177, 3467, 3565, 3729, 3872], "bonded_neighbours_Å": {"Ge45": "Si53 2.39, Si37 2.40, Si40 2.43, Ge52 2.44", "Ge52": "O80 1.78, O82 1.81, Ge44 2.43, Ge45 2.44", "O85": "H87 0.96, H86 0.98", "H86": "O85 0.98"}, "loewdin_charges_e": {"Ge45": -0.14, "Ge52": 0.91, "O85": -0.72, "H86": 0.41, "mean of all atoms": 0.03}, "gap_eV": {"r²SCAN+rVV10": 1.69, "HSE06-D3(BJ)": 2.09}, "dipole_e_Å": 0.19}, {"state": "saddle 1", "is": "a saddle", "energy_eV": 1.01, "lengths_Å": {"Ge52–O85": 2.01, "Ge45–H86": 2.22, "O85–H86": 1.0, "Ge52–Ge45": 3.48}, "angles_deg": {"H86–O85–Ge52": 102, "Ge45–Ge52–O85": 63, "O85–H86–Ge45": 151, "Ge52–Ge45–H86": 44}, "imaginary_wavenumber_per_cm": 41, "stiff_vibrations_per_cm": [1501, 2134, 3085, 3438, 3713, 3804], "bonded_neighbours_Å": {"Ge45": "Si37 2.40, Si53 2.41, Si40 2.45", "Ge52": "O82 1.76, O80 1.78, O85 2.01, Ge44 2.45", "O85": "H87 0.98, H86 1.00, Ge52 2.01", "H86": "O85 1.00"}, "loewdin_charges_e": {"Ge45": -0.4, "Ge52": 1.15, "O85": -0.56, "H86": 0.38, "mean of all atoms": 0.03}, "gap_eV": {"r²SCAN+rVV10": 1.37, "HSE06-D3(BJ)": 1.73}, "dipole_e_Å": 0.09}, {"state": "intermediate 1", "is": "a minimum", "energy_eV": 1.01, "lengths_Å": {"Ge52–O85": 1.98, "Ge45–H86": 2.1, "O85–H86": 1.02, "Ge52–Ge45": 3.69}}, {"state": "saddle 2", "is": "a saddle", "energy_eV": 1.05, "lengths_Å": {"Ge52–O85": 1.89, "Ge45–H86": 1.82, "O85–H86": 1.19, "Ge52–Ge45": 3.86}, "angles_deg": {"H86–O85–Ge52": 100, "Ge45–Ge52–O85": 50, "O85–H86–Ge45": 178, "Ge52–Ge45–H86": 28}, "imaginary_wavenumber_per_cm": 603, "stiff_vibrations_per_cm": [1348, 2146, 3615, 3767, 3814], "bonded_neighbours_Å": {"Ge45": "H86 1.82, Si53 2.39, Si37 2.39, Si40 2.42", "Ge52": "O82 1.76, O80 1.77, O85 1.89, Ge44 2.43", "O85": "H87 0.97, H86 1.19, Ge52 1.89", "H86": "O85 1.19, Ge45 1.82"}, "loewdin_charges_e": {"Ge45": -0.31, "Ge52": 1.22, "O85": -0.6, "H86": 0.23, "mean of all atoms": 0.03}, "gap_eV": {"r²SCAN+rVV10": 1.56, "HSE06-D3(BJ)": 1.95}, "dipole_e_Å": 0.05}, {"state": "the path's end", "is": "a minimum", "energy_eV": 0.15, "lengths_Å": {"Ge52–O85": 1.79, "Ge45–H86": 1.53, "O85–H86": 2.42, "Ge52–Ge45": 3.78}, "stiff_vibrations_per_cm": [2053, 2174, 3756, 3762, 3817], "bonded_neighbours_Å": {"Ge45": "H86 1.53, Si53 2.38, Si37 2.38, Si40 2.43", "Ge52": "O82 1.78, O80 1.79, O85 1.79, Ge44 2.44", "O85": "H87 0.97, Ge52 1.79", "H86": "Ge45 1.53"}, "loewdin_charges_e": {"Ge45": 0.05, "Ge52": 1.26, "O85": -0.73, "H86": -0.06, "mean of all atoms": 0.03}, "gap_eV": {"r²SCAN+rVV10": 1.8, "HSE06-D3(BJ)": 2.2}, "dipole_e_Å": -0.12}]}, "structures": {"about": "Positions in Å of the reacting groups and the atoms that hold them, with the vacuum along +z. The minima and saddles are r²SCAN+rVV10's. The slab is periodic in its plane, so two bonded atoms may be printed a cell apart.", "the path's start": "Si37 8.24 5.51 12.41; Si40 11.13 2.77 12.56; Ge44 6.81 1.36 13.92; Ge45 9.69 4.24 13.84; Ge52 8.43 2.65 15.20; Si53 10.53 6.06 15.15; O80 9.58 1.40 15.72; O82 7.99 3.30 16.83; O85 10.54 2.95 17.80; H86 9.61 3.24 17.78; H87 10.72 2.68 18.70", "saddle 1": "Si37 8.27 5.49 12.45; Si40 11.06 2.85 12.58; Ge44 6.76 1.25 13.88; Ge45 9.47 4.08 13.98; Ge52 7.87 1.73 16.01; Si53 10.47 5.98 15.07; O80 8.12 0.12 16.71; O82 7.12 2.62 17.33; O85 9.78 2.19 16.45; H86 10.01 2.85 15.75; H87 10.35 1.40 16.36", "saddle 2": "Si37 8.27 5.48 12.45; Si40 11.10 2.83 12.54; Ge44 6.76 1.28 13.92; Ge45 9.59 4.13 13.92; Ge52 7.70 1.61 16.14; Si53 10.51 6.01 15.07; O80 8.12 0.01 16.77; O82 6.78 2.34 17.45; O85 9.41 2.39 16.37; H86 9.46 3.07 15.39; H87 10.10 1.71 16.35", "the path's end": "Si37 8.26 5.58 12.34; Si40 11.09 2.75 12.58; Ge44 6.83 1.29 13.97; Ge45 9.65 4.28 13.78; Ge52 8.12 1.64 16.01; Si53 10.49 6.04 15.14; O80 8.28 0.00 16.72; O82 7.32 2.52 17.33; O85 9.85 2.06 15.92; H86 8.53 3.55 14.55; H87 10.30 1.57 16.63"}, "run_times": ["relaxations with the learned potential PET-MAD and D3(BJ), 2 runs (81 to 84 atoms): 84 to 229 s each on 8 vCPUs (AMD EPYC).", "r²SCAN+rVV10 relaxation, with the learned potential PET-MAD choosing the steps, 15 runs (81 to 87 atoms): 39 to 220 s each on 16 vCPUs (AMD EPYC, Intel Xeon).", "r²SCAN+rVV10 single point, with a search for lower electronic states, 20 runs (81 to 87 atoms): 64 to 294 s each on 16 vCPUs (AMD EPYC, Intel Xeon).", "search for the lowest product with the learned potential PET-MAD and D3(BJ), 2 runs (84 to 87 atoms): 268 to 375 s each on 16 vCPUs (AMD EPYC).", "r²SCAN+rVV10 relaxation of a molecule in the DFT code, with the learned potential PET-MAD choosing the steps (3 atoms): 9 s on 8 vCPUs (AMD EPYC).", "r²SCAN+rVV10 single point of a molecule in the DFT code, with a search for lower electronic states (3 atoms): 13 s on 8 vCPUs (AMD EPYC).", "search for the step's paths with the learned potential PET-MAD and D3(BJ) (87 atoms): 1,494 s on 16 vCPUs (Intel Xeon).", "starts for a second search with the learned potential PET-MAD and D3(BJ) (87 atoms): 169 s on 8 vCPUs (Intel Xeon).", "searches for saddles and their ends with a learned potential, and not DFT (87 atoms): 47 s on one shared H100.", "single points on a second search's paths with the learned potential PET-MAD and D3(BJ) (87 atoms): 54 s on 4 vCPUs (Intel Xeon).", "r²SCAN+rVV10 search for saddles and their ends in the DFT code, with the learned potential PET-MAD choosing the steps (87 atoms): 1,414 s on 16 vCPUs (AMD EPYC).", "first guesses at the step's saddles with the learned potential PET-MAD and D3(BJ) (87 atoms): 339 s on 16 vCPUs (AMD EPYC).", "relaxations with a learned potential, and not DFT (87 atoms): 56 s on one shared H100.", "checks of the proposed structures with the learned potential PET-MAD and D3(BJ) (87 atoms): 17 s on 8 vCPUs (Intel Xeon).", "rev-vdW-DF2 single point of a molecule in the DFT code, with a search for lower electronic states (3 atoms): 9 s on 8 vCPUs (AMD EPYC).", "RPBE single point of a molecule in the DFT code, with a search for lower electronic states (3 atoms): 6 s on 8 vCPUs (AMD EPYC).", "HSE06-D3(BJ) single point of a molecule in the DFT code, with a search for lower electronic states (3 atoms): 11 s on 8 vCPUs (AMD EPYC).", "ωB97M-V single point of a molecule in the DFT code, with a search for lower electronic states (3 atoms): 30 s on 8 vCPUs (AMD EPYC).", "rev-vdW-DF2 single point, with a search for lower electronic states (84 atoms): 214 s on 16 vCPUs (Intel Xeon).", "RPBE single point, with a search for lower electronic states (84 atoms): 143 s on 16 vCPUs (Intel Xeon).", "HSE06-D3(BJ) single point, with a search for lower electronic states (84 atoms): 363 s on 16 vCPUs (AMD EPYC).", "ωB97M-V single point, with a search for lower electronic states (84 atoms): 1,302 s on 16 vCPUs (AMD EPYC).", "rev-vdW-DF2 single points on 4 structures in the DFT code, with a search for lower electronic states (87 atoms): 328 s on 16 vCPUs (Intel Xeon).", "RPBE single points on 4 structures in the DFT code, with a search for lower electronic states (87 atoms): 913 s on 16 vCPUs (Intel Xeon).", "HSE06-D3(BJ) single points on 4 structures in the DFT code, with a search for lower electronic states (87 atoms): 2,964 s on 16 vCPUs (Intel Xeon).", "ωB97M-V single points on 4 structures in the DFT code, with a search for lower electronic states (87 atoms): 5,367 s on 16 vCPUs (AMD EPYC).", "r²SCAN+rVV10 force constants by finite differences in the DFT code, 5 runs (84 to 87 atoms): 728 to 3,429 s each on 16 vCPUs (AMD EPYC, Intel Xeon).", "r²SCAN+rVV10 force constants by finite differences in the DFT code (3 atoms): 32 s on 8 vCPUs (AMD EPYC).", "single points of a molecule or a capped cluster in HSE06-D3(BJ), ωB97M-V, r²SCAN+rVV10, in a triple-zeta basis, in the DFT code, 6 runs (3 to 25 atoms): 2 to 81 s each on 8 vCPUs (AMD EPYC, AMD EPYC 9755, Intel Xeon).", "CCSD(T) of a molecule or a capped cluster in a triple-zeta basis, with MP2 in a quadruple-zeta one, in the DFT code, 5 runs (22 to 25 atoms): 169 to 296 s each on 32 vCPUs (AMD EPYC 9755, Intel Xeon).", "CCSD(T) of a molecule or a capped cluster in a triple-zeta basis, with MP2 in a quadruple-zeta one, in the DFT code (3 atoms): 3 s on 8 vCPUs (AMD EPYC)."]}